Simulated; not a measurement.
{"formula": "Tm2Fe3Si5", "space_group": "P4/mnc", "property": "magnetic ground state among collinear orders", "method": {"name": "r²SCAN", "program": "our DFT code", "known_error": "On metals of V to Ni other than oxides and halides in our tests, it told rightly whether a magnet has a net moment or is an antiferromagnet in 82 of 96, made strong magnets' net moments 14% too large on average, and gave moments to 13 of 22 that have no magnetic order. Its competing phases and elements may have used any of our builds. Put on one zero, their energies agreed within 0.13 meV per atom in nine of ten, but about one magnetic run in fifty ended in another state."}, "notes": ["The moments are spins alone, and a site's is that within a sphere whose radius is about 0.4 of its atom's shortest bond.", "A label such as Fe2 counts that element's sites, in the structure's order.", "Tm is calculated as trivalent, with its 4f electrons held in the core, so their moment and levels are left out. Its PAW file is pslibrary's, regenerated with an added f projector that was set by agreement with VASP.", "Plain r²SCAN's moments in the antiferromagnetic metals that we tested were about right where the measured ones are large, but 1 to 2 μB too high where those are about 2 μB or less. Plain r²SCAN also gives moments, small or large, to many metals that have no magnetic order."], "caution": "Some of these results are doubtful; see the notes after them.", "values": {"magnetic_order_without_4f_moments": "antiferromagnetic", "kind_of_order_is_decided_in_this_method": false, "net_moment_without_4f_moments_μB_per_formula_unit": 0.0, "site_moments_without_4f_moments_μB": {"Fe2": [0.75, -0.75, 0.66, -0.66]}, "list_of_orders": [{"order": "the ground state's order (spins opposed in half of the Fe2–Fe2 pairs at 2.76 Å and all at 3.90 Å)", "energy_meV_per_magnetic_atom": -11.1}, {"order": "spins opposed in none of the Fe1–Fe1 pairs at 2.70 Å, half of the Fe2–Fe2 pairs at 2.76 Å, half at 3.90 Å and half of the Fe1–Fe2 pairs at 4.08 Å", "energy_meV_per_magnetic_atom": -9.8}, {"order": "spins opposed in none of the Fe1–Fe1 pairs at 2.70 Å, all of the Fe2–Fe2 pairs at 2.76 Å, none at 3.90 Å and none of the Fe1–Fe2 pairs at 4.08 Å", "energy_meV_per_magnetic_atom": -8.1}, {"order": "parallel spins", "energy_meV_per_magnetic_atom": 0}, {"order": "spins opposed in all of the Fe1–Fe1 pairs at 2.70 Å (0.3 μB on only 1/3 of the Fe)", "energy_meV_per_magnetic_atom": 3.3}]}, "structure": {"cell": {"a": 10.24, "c": 5.414}, "sites": [["Tm", "8h", 0.0687, 0.2373, 0], ["Fe", "4d", 0, 0.5, 0.25], ["Fe", "8h", 0.3549, 0.6241, 0], ["Si", "4e", 0, 0, 0.2668], ["Si", "8g", 0.1779, 0.6779, 0.25], ["Si", "8h", 0.1794, 0.4784, 0]], "relaxed_in": "r²SCAN", "starting_structure": "a calculated one from the Materials Project"}, "measured": ["The measured magnetic order of its Tm atoms is antiferromagnetic, down to 0.1 K, by ac susceptibility and heat capacity, on a single crystal (Singh and Ramakrishnan, arXiv:0801.0567, 2008). The calculation holds the 4f electrons of Tm in the core, and so leaves out their moments.", "A real order can be non-collinear, or repeat over a longer distance than any of the few arrangements that are calculated."], "ground_state": {"method": "r²SCAN", "program": "our DFT code", "energy_above_hull_meV_per_atom": 0}, "notes_on_the_results": {"notes": ["By their coarse meshes of k-points, the list's energies can be several meV off.", "The magnetic order is undecided, since the lowest states are too close to rank with confidence. One of them has a net moment of 0.4 μB per formula unit, and the values are for another. Spins are opposed in half of the Fe2–Fe2 pairs at 2.76 Å and in all at 3.91 Å. The spins form (100) layers 2.4 to 2.8 Å apart, two up and two down.", "This is the lowest state found from 49 collinear starts. The list's distances and energies, per magnetic atom, are from rougher runs with fewer k-points, on the structure relaxed from parallel spins. With the two compared states relaxed and with the full k-points, this state lies 7.4 meV per magnetic atom below parallel spins. The list leaves out further states, from −0.3 up. The atoms that count as magnetic here are 2/3 of the Fe.", "In its magnetic order, a distortion shifts atoms by up to 0.02 Å, which is averaged out in the structure that is given."]}}